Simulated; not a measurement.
{"formula": "BiInTeS2", "space_group": "P2_1/m", "property": "point defect", "of": {"defect": "S on Te's site"}, "method": {"name": "DD-RSH-CAM supercell at one k-point, with the atoms held where r²SCAN+rVV10 left them after a search in PBEsol, and corrected for its size", "program": "VASP 6.6.1, with our DFT code for the band gap and the permittivities, and pydefect 0.10.1 for the correction"}, "notes": ["Charges from +2 to −2 were calculated, in a supercell of 50 atoms whose images lie 11.0 Å apart. There, at one mean-value k-point, away from Γ, VASP relaxed 16 defect structures with PBEsol, and then, with r²SCAN+rVV10, the best at each charge that the defect held. A relaxation stops, often at its first step in the second functional, once it is predicted to gain under 4 meV more in the first or 8 meV in the second, and that gain is counted. One that runs out of steps may have up to 50 meV left. The size correction (after Kumagai and Oba) uses a static permittivity of 20 to 109 by axis.", "An electron that might trap itself beside it wasn't sought. Only the nearest neighbours are listed, so longer bonds may be left out.", "The remaining notes are on the crystal's structure and ground state.", "With spin–orbit coupling a gap in r²SCAN+rVV10 is usually too narrow, so it needn't be nearer the real one than the gap without."], "caution": "The crystal's structure or ground state is in some doubt; see the notes after the results.", "structure": {"cell": {"a": 6.748, "b": 5.321, "c": 7.947, "beta": 96.66}, "sites": [["Bi", "2e", 0.2416, 0.25, 0.4084], ["In", "2e", 0.1172, 0.25, 0.8619], ["Te", "2e", 0.4946, 0.25, 0.7628], ["S", "2e", 0.9015, 0.25, 0.5711], ["S", "2e", 0.9453, 0.25, 0.1215]], "relaxed_in": "r²SCAN+rVV10", "starting_structure": "a calculated one from the Alexandria database"}, "values": {"host_band_gap_eV": 1.63, "stable_charges": [2, 0], "further_charges_may_be_stable": true, "transition_levels": [{"charges": "+2/0", "above_valence_band_eV": 0.5, "below_conduction_band_eV": 1.13}]}, "ground_state": {"method": "r²SCAN+rVV10", "program": "our DFT code", "energy_above_hull_meV_per_atom": 110, "magnetic_order": "none"}, "notes_on_the_results": {"notes": ["VASP then ran DD-RSH-CAM on two of the defect's structures and on the perfect cell, with the atoms held. Those are the states that were stable in r²SCAN or might become so, and the hybrid hasn't tested any other charge. The valence-band top is the perfect cell's highest level, moved by r²SCAN's step from its k-point to the true top, and the gap of 1.6 eV is DD-RSH-CAM's by our DFT code. These values leave out spin–orbit coupling, which narrows the ground state's gap by 0.12 eV. DD-RSH-CAM's share of exact exchange falls from 100% at short range to 9% at long range, which is the inverse of the crystal's electronic permittivity, and is half way between at 0.4 Å.", "As the Fermi level rises through the gap, the defect's charge goes from +2 to 0. (+2/0) lies 0.50 eV above the valence-band top and 1.13 eV below the conduction-band bottom. It takes more than one electron at once, and there the charge +1 lies at most 0.50 eV higher (which is what a free hole adds to the charge of 0), so the size of any negative U isn't known. No negative state was found to be stable in the gap.", "Counting from the valence-band top, the study from r²SCAN+rVV10's energies, in HSE06's gap of 1.6 eV, has (+2/0) at 0.39 eV. That puts (+2/0) 1.22 eV below HSE06's conduction-band bottom.", "At a charge of 0, it has 1 In at 2.45 Å, 1 Bi at 2.69 Å and 1 S at 3.38 Å, where Te had 1 In at 2.75 Å, 1 Bi at 3.12 Å and 1 S at 3.29 Å, and lies 0.4 Å off the site. At a charge of +2, it has 1 In at 2.48 Å and 2 Bi at 2.76 to 3.09 Å, where Te had 1 In at 2.75 Å, 1 Bi at 3.12 Å and 1 S at 3.29 Å (of which 1 S is now 3.91 Å away), and lies 0.5 Å off the site, and 2 S atoms have moved 0.7 Å off their sites, and two S have formed a bond of 2.08 Å.", "The remaining notes are on the crystal's structure and ground state.", "Spin–orbit coupling narrows the gap in r²SCAN+rVV10 little, if at all. In our tests on such compounds of Pb, Bi or Po, that gap was typically 20 to 30% narrower than HSE06's, which may itself be too wide."], "on_the_method": {"known_error": "This sort of defect wasn't checked systematically, but donors' levels deeper than 0.1 eV were 0.4 eV from measured ones on average, and anion vacancies' 0.2 eV."}}, "run_times": {"this_property": ["Our DFT code, r²SCAN DFPT permittivity and Born charges with their ground state (10 atoms, 60 k-points, 280-point k-mesh for the density and further k-points of its own for the field's response): 2.2 min on 16 vCPUs (Intel Xeon).", "Our DFT code, RPA@r²SCAN dielectric matrix at one q-point with its ground state (10 atoms, 2 k-points, 1,182 empty bands, 150 eV screening cutoff): 15 s on 16 vCPUs (AMD EPYC).", "Our DFT code, DD-RSH-CAM single point (10 atoms, 75 k-points): 4.2 min on 16 vCPUs (Intel Xeon).", "Our DFT code, DD-RSH-CAM's screened stand-in single point with band energies (10 atoms, 75 k-points, bands at 8 k-points): 3.1 min on 16 vCPUs (AMD EPYC).", "Our DFT code, r²SCAN single point, 2 runs (10 atoms): 6 s (36 k-points) and 17 s (150 k-points) on 4 vCPUs (AMD EPYC).", "Our DFT code, r²SCAN single point with band energies (10 atoms, 36 k-points, bands at 97 k-points): 9 s on 16 vCPUs (AMD EPYC).", "Our DFT code, r²SCAN single point with band energies, 4 runs (10 atoms): from 9 s (36 k-points, bands at 10 k-points) to 22 s (36 k-points, bands at 67 k-points) on 4 vCPUs, summing to 55 s.", "Our DFT code, HSE06 single point with band energies (10 atoms, 75 k-points, bands at 9 k-points): 6.4 min on 16 vCPUs (AMD EPYC).", "Our DFT code, r²SCAN DFPT Γ-point phonons, permittivity and Born charges with their ground state (10 atoms, 60 k-points, 280-point k-mesh for the density and further k-points of its own for the field's response): 98 s on 16 vCPUs (AMD EPYC).", "Our DFT code, r²SCAN DFPT Γ-point phonons with their ground state (10 atoms, 210 k-points): 56 s on 16 vCPUs (AMD EPYC).", "pydefect, finite-size charge corrections, 15 runs: 2 to 3 s each on 4 vCPUs (AMD EPYC), summing to 34 s.", "Its runs, timed or not, include those on the perfect crystal, and the semilocal search for the defect's structures."]}}